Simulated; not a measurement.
{"formula": "C4H2KN5O6", "space_group": "P2_1/c", "property": "orbital make-up of the electronic states", "method": {"name": "r²SCAN+rVV10, with Löwdin's projections of the states", "program": "our DFT code", "known_error": "In our tests on 61 crystals, our DFT code and VASP agreed within 0.05 eV on a centre and 1 point on a share nine times in ten, but another choice of orbitals often changes a share by 10 to 60% of itself, and typically moves a centre by 0.1 eV, or by 0.3 for an early metal's d and 0.7 for a metal's p."}, "notes": ["Our DFT code projects the states on free atoms' orbitals, made orthogonal by Löwdin's method, and our own script averages over energy, so counts and shares are approximate.", "A shell's centre is the mean energy of the middle 80% of its filled states, over all its element's atoms, and its marks are the means around their 10% and 90% points. Its count includes its share of the bonds, so a formally empty shell has one too.", "Energies are from the valence-band top, and states are counted down to −12 eV, or −17 for K 3p. A shell may have gaps between its marks, so its centre is a mean and needn't be a level. Weight in a distant band can pull a mark far out, and the centre too.", "The shares of the highest filled and the lowest empty state are means over any states that are degenerate with them. Those within 0.3 eV can differ, since a flatter band nearby can outweigh that state.", "The rest of the states lies in shells that aren't named, such as most elements' outer s, or in no orbital, as between the atoms. Most metals' empty p shells aren't projected on, so their neighbours' counts and shares take in part of that weight.", "The remaining notes are on the crystal's structure and ground state.", "The gap in r²SCAN+rVV10 is typically 20 to 30% too narrow, by our tests."], "caution": "Some of these results are doubtful; see the notes after them.", "values": {"filled_shells": {"K 3p": {"electrons_per_atom": 6.0, "centre_eV": -11.66, "lower_mark_eV": -11.7, "upper_mark_eV": -11.5}, "C 2p": {"electrons_per_atom": 2.5, "centre_eV": -5.2, "lower_mark_eV": -10.0, "upper_mark_eV": -0.7}, "O 2p": {"electrons_per_atom": 4.4, "centre_eV": -3.55, "lower_mark_eV": -8.5, "upper_mark_eV": -1.1}, "N 2p": {"electrons_per_atom": 2.4, "centre_eV": -6.59, "lower_mark_eV": -9.5, "upper_mark_eV": -2.0}, "H 1s": {"electrons_per_atom": 0.5, "centre_eV": -7.55, "lower_mark_eV": -10.6, "upper_mark_eV": -5.2}}, "shares_within_0.3_eV_of_the_valence_band_top_percent": {"C 2p": 45, "O 2p": 40, "N 2p": 12, "the rest": 2}, "shares_within_0.3_eV_of_the_conduction_band_bottom_percent": {"O 2p": 46, "N 2p": 44, "C 2p": 7, "the rest": 3}, "shares_of_the_highest_filled_state_percent": {"O 2p": 45, "C 2p": 42, "N 2p": 11, "the rest": 2}, "shares_of_the_lowest_empty_state_percent": {"O 2p": 46, "N 2p": 45, "C 2p": 7, "the rest": 3}}, "structure": {"cell": {"a": 7.799, "b": 7.685, "c": 13.489, "beta": 96.31}, "sites": [["K", "4e", 0.2165, 0.0663, 0.0848], ["C", "4e", 0.0736, 0.5493, 0.1428], ["C", "4e", 0.2574, 0.5721, 0.1655], ["C", "4e", 0.3563, 0.5754, 0.2602], ["C", "4e", 0.3819, 0.5993, 0.1011], ["O", "4e", 0.0615, 0.7357, 0.5297], ["O", "4e", 0.0913, 0.2114, 0.7178], ["O", "4e", 0.1501, 0.5258, 0.364], ["O", "4e", 0.161, 0.5879, 0.8013], ["O", "4e", 0.1807, 0.1406, 0.4468], ["O", "4e", 0.4062, 0.5987, 0.4296], ["N", "4e", 0.0055, 0.589, 0.8123], ["N", "4e", 0.02, 0.1543, 0.4247], ["N", "4e", 0.3004, 0.566, 0.3568], ["N", "4e", 0.4646, 0.1119, 0.3424], ["N", "4e", 0.4761, 0.0977, 0.2455], ["H", "4e", 0.3694, 0.6123, 0.0212], ["H", "4e", 0.3439, 0.1178, 0.3666]], "relaxed_in": "r²SCAN+rVV10", "starting_structure": "a measured one from the Crystallography Open Database"}, "ground_state": {"method": "r²SCAN+rVV10", "program": "our DFT code", "energy_above_hull_meV_per_atom": 688, "magnetic_order": "none"}, "notes_on_the_results": {"notes": ["What a shell has below the lowest energy that is counted, as in the 2s bands of N, O and F, is left out, so its count can be short. That limit may run through a band here, so the marks and centres of H 1s may depend on it.", "The highest energy at which K 3p holds most of the states is −11.55 eV, and the next band begins 0.10 eV above that."]}, "run_times": {"this_property": ["Our DFT code, r²SCAN+rVV10 single point with density of states (72 atoms, 48 k-points, 280-point k-mesh for the density of states): 4.2 min on 16 vCPUs (AMD EPYC)."]}}